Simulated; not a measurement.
{"formula": "C12H24MnN10O10", "space_group": "P-1", "property": "refractive index and optical absorption", "method": {"name": "r²SCAN+rVV10 by independent particles, moved to HSE06's gap, without excitons, local fields, phonons or spin–orbit coupling", "program": "dft", "known_error": "We have no test on magnets, and in our tests on 54 other crystals with direct gaps over 1.2 eV, it missed the refractive index measured below the gap by 3% on average."}, "notes": ["In a magnet one shift for all transitions is crude, and those within an ion's own shell, which colour many such crystals, are missing.", "The onsets share the error of HSE06's gap. In our tests on eight chalcogenides of divalent manganese, HSE06 missed the measured gap by 0.3 eV on average, and was about 1 eV too narrow in the one oxide.", "Coordinates of k are in the reciprocal axes of the conventional cell.", "The remaining notes are on the crystal's structure and ground state.", "Without a U, the gap in r²SCAN+rVV10 of a compound with moments on an open d shell can be several times too narrow.", "r²SCAN+rVV10 can choose the wrong magnetic order, or give one to a crystal that really has none."], "caution": "Some of these results are doubtful; see the notes after them.", "structure": {"cell": {"a": 7.588, "b": 7.551, "c": 9.66, "alpha": 77.11, "beta": 82.38, "gamma": 66.09}, "sites": [["Mn", "1a", 0, 0, 0], ["C", "2i", 0.1194, 0.5201, 0.7584], ["C", "2i", 0.2135, 0.5237, 0.5063], ["C", "2i", 0.2849, 0.0068, 0.3707], ["C", "2i", 0.355, 0.4279, 0.406], ["C", "2i", 0.4171, 0.2587, 0.6905], ["C", "2i", 0.4863, 0.7426, 0.5517], ["O", "2i", 0.0708, 0.0835, 0.7735], ["O", "2i", 0.0674, 0.675, 0.4792], ["O", "2i", 0.2152, 0.7072, 0.011], ["O", "2i", 0.2225, 0.095, 0.0437], ["O", "2i", 0.4464, 0.1871, 0.8174], ["N", "2i", 0.2563, 0.4294, 0.6475], ["N", "2i", 0.3686, 0.4718, 0.2621], ["N", "2i", 0.3796, 0.8006, 0.667], ["N", "2i", 0.4555, 0.8288, 0.4123], ["N", "2i", 0.4732, 0.6658, 0.7786], ["H", "2i", 0.0016, 0.1857, 0.6953], ["H", "2i", -0.0043, 0.4783, 0.7708], ["H", "2i", 0.0708, 0.6792, 0.727], ["H", "2i", 0.1799, 0.9851, 0.7273], ["H", "2i", 0.1796, 0.9711, 0.3284], ["H", "2i", 0.1913, 0.4726, 0.8578], ["H", "2i", 0.221, 0.0716, 0.464], ["H", "2i", 0.2662, 0.6311, 0.1044], ["H", "2i", 0.2826, 0.1453, 0.9567], ["H", "2i", 0.3244, 0.6816, 0.9399], ["H", "2i", 0.3311, 0.9925, 0.096], ["H", "2i", 0.3262, 0.1104, 0.2898]], "relaxed_in": "r²SCAN+rVV10", "starting_structure": "a measured one from the Crystallography Open Database"}, "values": {"refractive_index_at_long_wavelengths": 1.65, "electronic_permittivity": 2.72, "refractive_index_at_589_nm": 1.67, "refractive_index_at_589_nm_by_polarisation": {"at 30° from b": 1.46, "at 54° from c": 1.76, "at 41° from c": 1.78}, "birefringence_at_long_wavelengths": 0.3, "birefringence_at_589_nm": 0.325, "abbe_number": 40, "onset_of_direct_absorption_at_1_per_μm_eV": 5.48, "onset_above_band_gap_eV": 1.66, "onset_of_direct_absorption_at_10_per_μm_eV": 5.51, "direct_absorption_at_589_nm_per_μm": 0, "efficiency_of_an_ideal_solar_cell_0.5_μm_thick_by_direct_absorption_percent": 0.0}, "ground_state": {"method": "r²SCAN+rVV10", "program": "dft", "energy_above_hull_meV_per_atom": 164, "magnetic_order": "ferromagnetic", "kind_of_order_is_decided_in_this_method": false}, "notes_on_the_results": {"notes": ["Every transition is moved up by 1.85 eV, which makes the least direct gap 3.86 eV, as in HSE06. The band gap in HSE06 is 3.82 eV, and without a phonon or the flip of a spin nothing is absorbed between the two.", "The transition across r²SCAN+rVV10's least direct gap, at the zone-boundary point k = (0, 0, 0.5), is forbidden or nearly so: its Kane energy 2|p|²/m is under 0.01 eV. The first transition at that point whose mean Kane energy is 1 eV or more lies 1.67 eV higher.", "Direct absorption that is under 1 per μm, but can still matter in a thick piece, begins at the least direct gap of 3.86 eV.", "Some polarisation reaches 1 per μm at 3.87 eV, but from 4.24 to 5.47 eV none does, and only at 6.66 eV do they all. The first polarisation lies at 51° from c and the last at 50° from a, 28° apart. In between, the strongest absorption falls back to 0.00 per μm, at 4.67 eV.", "Up to 11 eV, the mean ε₂, smoothed by 0.1 eV, has 6 peaks, of which the lowest in energy and the most prominent are 2.1 at 5.6 eV, 4.6 at 7.0 eV, 1.9 at 8.1 eV and 1.7 at 8.8 eV.", "A weaker band lies below the main absorption, and the onset at 1 per μm may be either's.", "The remaining notes are on the crystal's structure and ground state.", "Its volume ends 8% smaller and its cell's b ends 7% shorter than in the measured structure from which it began. The calculation leaves out thermal and zero-point expansion.", "The magnetic order is undecided, since the lowest states are too close to rank with confidence. The spins lie 7.6 Å or more apart and hardly couple, so they would be paramagnetic at all but the lowest temperatures."]}, "run_times": {"this_property": ["HSE06 single point with band energies (57 atoms, 18 k-points, bands at 6 k-points, spin-polarised): 47 s on 16 vCPUs (AMD EPYC).", "r²SCAN+rVV10 single point with independent-particle optics (57 atoms, 90 k-points, 233 bands, k·p interpolation between the k-points, spin-polarised): 3.0 min on 16 vCPUs (Intel Xeon).", "r²SCAN+rVV10 single point with independent-particle optics (57 atoms, 90 k-points, 1 k-point for the optics, 77 empty bands, spin-polarised): 3.1 min on 16 vCPUs (Intel Xeon).", "Together these used 1.8 vCPU-hours."]}}